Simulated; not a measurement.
{"formula": "Co2RhSe6", "space_group": "C2/m", "property": "orbital make-up of the electronic states", "method": {"name": "r²SCAN, with Löwdin's projections of the states", "program": "our DFT code", "known_error": "In our tests on 61 crystals, our DFT code and VASP agreed within 0.05 eV on a centre and 1 point on a share nine times in ten, but another choice of orbitals often changes a share by 10 to 60% of itself, and typically moves a centre by 0.1 eV, or by 0.3 for an early metal's d and 0.7 for a metal's p."}, "notes": ["Our DFT code projects the states on free atoms' orbitals, made orthogonal by Löwdin's method, and our own script averages over energy, so counts and shares are approximate.", "A shell's centre is the mean energy of the middle 80% of its filled states, over all its element's atoms, and its marks are the means around their 10% and 90% points. Its count includes its share of the bonds, so a formally empty shell has one too.", "Energies are from the Fermi level, and states are counted down to −12 eV, or −17 for Se 4p. A shell may have gaps between its marks, so its centre is a mean and needn't be a level. Weight in a distant band can pull a mark far out, and the centre too.", "Densities of states are of both spins, and are converged to about 5%, except beside narrow peaks and in dips. Those at the Fermi level are averaged over about 0.1 eV, so beside a steep edge they take in its tail.", "The rest of the states lies in shells that aren't named, such as most elements' outer s, or in no orbital, as between the atoms. Most metals' empty p shells aren't projected on, so their neighbours' counts and shares take in part of that weight.", "These states are calculated without spin–orbit coupling, which would split Se 4p."], "values": {"filled_shells": {"Co 3d": {"electrons_per_atom": 7.8, "centre_eV": -2.13, "lower_mark_eV": -4.3, "upper_mark_eV": -1.0}, "Rh 4d": {"electrons_per_atom": 8.0, "centre_eV": -3.46, "lower_mark_eV": -6.0, "upper_mark_eV": -1.8}, "Se 4p": {"electrons_per_atom": 4.3, "centre_eV": -4.22, "lower_mark_eV": -6.7, "upper_mark_eV": -1.3}}, "states_at_the_fermi_level_per_eV_per_atom": 0.22, "mean_states_per_eV_per_atom_in_ranges_from_the_fermi_level": {"−1.5 to 0 eV": 0.6, "−0.3 to 0 eV": 0.18, "0 to 0.3 eV": 0.36, "0 to 1.5 eV": 0.62}, "shares_at_the_fermi_level_percent": {"Se 4p": 42, "Co 3d": 32, "Rh 4d": 17, "the rest": 9}, "states_at_the_fermi_level_per_eV_per_atom_of_its_element": {"Co 3d": 0.32, "Rh 4d": 0.34, "Se 4p": 0.14}}, "structure": {"cell": {"a": 17.998, "b": 3.595, "c": 4.999, "beta": 90.51}, "sites": [["Co", "4i", 0.3399, 0, 0.4823], ["Rh", "2a", 0, 0, 0], ["Se", "4i", 0.125, 0, 0.7933], ["Se", "4i", 0.2153, 0, 0.2761], ["Se", "4i", 0.4548, 0, 0.6985]], "relaxed_in": "r²SCAN", "starting_structure": "a calculated one from the Open Quantum Materials Database"}, "ground_state": {"method": "r²SCAN", "program": "our DFT code", "energy_above_hull_meV_per_atom": 16, "magnetic_order": "none"}, "notes_on_the_results": {"notes": ["Within 1.5 eV of the Fermi level the density of states, per eV and atom and averaged over about 0.1 eV, is highest (1.71) at the lower end of that range. Within 1.5 eV of the Fermi level it is lowest (0.17) at −0.15 eV."]}, "run_times": {"this_property": ["Our DFT code, r²SCAN single point with density of states (9 atoms, 700 k-points, 4,693-point k-mesh for the density of states): 84 s on 16 vCPUs (AMD EPYC)."]}}